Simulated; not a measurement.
{"film": "amorphous Ga–Zn oxide (Ga:Zn = 1:5)", "defect": "an oxygen vacancy", "method": "Plane-wave PAW DFT in VASP 6.6.1, with the potentials In_d, Ga_d_GW, Zn, O and H, at 450 eV, in a periodic amorphous cell of about 72 metal atoms, made self-consistent at the one k-point (¼, ¼, ¼). Each run begins with a rough one in PBEsol, which in a charged cell gives a BRMIX warning, as it starts from neutral atoms. Every run is a single point at a structure that r²SCAN relaxed in our DFT code, in a cell that a learned potential had quenched. A defect's structure is a minimum from a search about one site. It needn't be the lowest there, nor its charge the stable one. The cell has one defect for about 100 O, and a uniform background cancels any charge. Its O are matched to the perfect film's by the least movement, which also names any vacant site, and a distance from the defect is from the nearest of that site and its H. r²SCAN and LAK are meta-GGAs, and HSE06 is a screened hybrid. A shift is a core electron's binding energy, as XPS sees it, less its element's mean in the perfect cell. An initial-state shift has no hole, and is that of the depth of r²SCAN's 1s level, for the metals too. A shift with the hole comes from the cost in total energy of taking an electron from one atom's O 1s, In 3d, Ga 2p or Zn 2p shell and out of the cell, while the valence electrons relax, without spin, and the atoms and the other core electrons are held. That cost less the 1s level's depth is set against its mean over eight O, or two atoms of that metal, drawn at random from the perfect cell, and the difference is added to the initial-state shift. A defect's cell is aligned with the perfect one on the levels of the half of the atoms that lie furthest from the defect. The atoms described are any hydroxyl's O, the nearest metal to any H on metal and, where electrons are trapped, the nearby metal or pair of metals whose spheres gain most s electrons in r²SCAN. Beside an H, those must also match the metals that hold the electrons in our DFT code. If that leaves no O or no metal, the most changed one is added, which is that within 4 Å whose 1s level the defect moves most, up or down. In, Ga and Zn count as bonded to O within 2.65, 2.35 and 2.5 Å, and to H within 2.45, 2.2 and 2.25, and H to O within 1.3.", "film's_making": "The film is modelled by 7 cubic, periodic and stoichiometric cells of 150 atoms, with no surface and no hydrogen of their own. A learned potential cooled each from a melt, at 30 K/ps from 1,900 to 700 K, at no pressure. Most compositions were cooled more slowly, but those like this one then tend to crystallise. 1 more of this film's cells was dropped for beginning to crystallise. r²SCAN relaxed the cells to zero pressure, though a cube keeps a shear stress of about 1 GPa, and aged them: it put a vacancy (neutral, and +2) or a proton at each O, or a hydride beside each metal atom, relaxed, undid that and relaxed again, and kept any form that was over 0.04 eV lower with no O–O or metal–metal bond. A wider search can still find lower ones. A sputtered or ALD film isn't made so, and its structure may differ.", "known_errors": "An initial-state shift can have the wrong sign beside a defect: in our first 450 or so defects, r²SCAN's hole added 0.4 to 1.0 eV at a hydroxyl, and took 0.3 to 1.0 eV from a metal with trapped electrons, 0.2 ± 0.1 from a hydride's metal and 0.1 ± 0.2 from an O beside a vacancy. Beside a charged defect that was alone, with no free carriers, the shifts would be roughly 0.2 eV higher for each positive charge and lower for each negative one, which can be 100% of them, and that isn't added. The few drawn atoms leave the zero of the shifts with a hole unsure by about 0.04 eV, or 8% of a shift of 0.5 eV. In five defects' cells, a cutoff of 600 eV or four k-points moved r²SCAN's shifts by at most 0.01 eV, or 2% of their mean size. Between gases, such shifts were within about 5% of those of PySCF with all electrons, though each metal had only two or three gases. No larger cell was tried, and no second code has repeated a film.", "lab_check": "Against hydroxyls' measured O 1s shifts in eight crystalline hydroxides and oxyhydroxides, r²SCAN's were 14% (0.16 eV) off on average, mostly too small, which passes our bar of 25%. LAK's and HSE06's were 12% off. In amorphous InGaZnO₄, ZnGa₂O₄ and ZnAl₂O₄, seven separations of O 1s from a metal's line, less the same in that metal's own oxide, were 92% (0.23 eV) off in r²SCAN, which misses that bar, though the sources themselves scatter by 0.1 to 0.3 eV. The shifts of metal–metal bonds in GaSe and InSe had the right sign and were 33% too small, but are too few for a test. No shift at a vacancy or a hydride was checked.", "series": "XPS shifts: oxygen vacancies in amorphous Ga–Zn oxide (Ga:Zn = 1:5)", "cell": {"name": "cell 2, site 142", "atoms_with_no_defect": "Ga12 Zn60 O78", "side_Å": 12.43, "film's_density_g/cm³": 5.27}, "charge": "+2", "metals_about_the_vacant_site_in_the_perfect_film": "Zn4", "atoms_within_4_Å_of_the_defect_or_described_below,_by_their_numbers_in_this_cell,_xyz_in_Å": "the vacant site: 0.00 0.00 0.00; Zn 36: 1.85 -1.01 1.22; Zn 29: -0.17 1.77 -1.74; Zn 21: -2.26 0.47 1.04; Zn 55: 0.20 -2.24 -1.45; O 143: 1.72 -2.27 -0.27; O 87: -1.44 -2.59 -0.53; O 125: -1.51 -0.26 2.62; O 112: -1.57 0.93 -2.61; O 134: 0.12 3.16 -0.53; O 114: 1.51 1.28 -2.55; O 121: -3.21 -0.28 -0.36; O 102: 1.02 -2.34 2.27; O 78: 2.99 0.25 1.86; Zn 38: 2.45 2.04 1.74; O 104: -0.08 -1.67 -3.26; O 95: 0.40 2.73 2.41; Zn 70: -0.98 3.40 1.08; Zn 19: -0.47 -1.84 3.22; O 110: -2.45 2.27 1.69; Zn 60: -1.06 1.67 3.19; Ga 7: -2.99 -2.00 -1.23; Zn 40: 1.45 -0.48 -3.55; Zn 30: -3.23 1.32 -1.75", "about_this_form": ["A wider search in r²SCAN has since found a lower form at this site and charge."], "atoms": [{"line": "O 1s of atom 143", "is": "the most changed O within 4 Å", "neighbours_(and_how_many_O_each_metal_has)": "Zn at 1.93 Å (4 O), Zn at 1.95 Å (3 O), Ga at 1.96 Å (4 O), Zn at 1.97 Å (4 O)", "from_the_defect_Å": 2.86, "in_the_perfect_film": "Ga at 1.89 Å (4 O), Zn at 1.91 Å (4 O), Zn at 1.98 Å (4 O), Zn at 2.08 Å (4 O)", "moved_from_there_Å": 0.03, "initial-state_shift_in_r²SCAN_eV": 0.98, "of_which_the_change_from_the_perfect_film_eV": 0.82, "shift_with_the_hole_eV": {"r²SCAN": 1.04, "LAK": 1.05, "HSE06": 1.09}}, {"line": "Zn 2p of atom 36", "is": "the most changed metal within 4 Å", "neighbours": "O at 1.82, 1.89 and 1.95 Å; nearest metal Ga at 2.66 Å", "from_the_defect_Å": 2.43, "in_the_perfect_film": "O at 1.90, 1.95, 1.98 and 2.08 Å; nearest metal Zn at 2.81 Å", "moved_from_there_Å": 0.51, "initial-state_shift_in_r²SCAN_eV": 1.4, "of_which_the_change_from_the_perfect_film_eV": 1.22, "shift_with_the_hole_eV": {"r²SCAN": 1.2, "LAK": 1.19, "HSE06": 1.28}}], "other_atoms_within_4_Å": {"columns": "the atom (and its neighbours), its distance from the defect in Å, its initial-state shift in r²SCAN, and the change in that from the perfect film, in eV", "rows": ["Zn 29 (3 O, was 4 O) 2.48 0.90 1.08", "Zn 21 (3 O, was 4 O) 2.54 1.45 1.18", "Zn 55 (4 O) 2.68 0.70 0.58", "O 87 (GaZn2) 3.01 0.11 0.22", "O 125 (Zn4) 3.03 0.66 0.49", "O 112 (Zn3, was Zn4) 3.19 0.07 0.07", "O 134 (Zn4) 3.21 0.40 0.43", "O 114 (Zn4) 3.23 0.23 0.40", "O 121 (Ga2Zn2) 3.24 1.00 0.29", "O 102 (GaZn2) 3.42 0.22 0.40", "O 78 (Zn4) 3.53 0.74 0.34", "Zn 38 (4 O, was 3 O) 3.63 0.33 -0.32", "O 104 (GaZn3) 3.67 0.42 -0.05", "O 95 (GaZn3, was GaZn2) 3.67 0.59 0.79", "Zn 70 (4 O) 3.70 0.30 0.34", "Zn 19 (4 O) 3.74 0.13 0.18", "O 110 (Zn4) 3.74 0.60 0.44", "Zn 60 (4 O) 3.75 0.35 0.44", "Ga 7 (4 O) 3.80 0.19 0.06", "Zn 40 (4 O) 3.86 0.04 -0.06", "Zn 30 (4 O) 3.90 0.14 -0.15"]}, "initial-state_shifts_in_r²SCAN_of_the_cell's_77_O": {"mean_change_from_the_perfect_film_of_the_12_within_4_Å_eV": 0.39, "greatest_eV": {"here": 1.0, "at_the_same_sites_in_the_perfect_film": 0.72}, "number_over_+0.8_eV": {"here": 2, "at_the_same_sites_in_the_perfect_film": 0}}, "rough_addition_to_the_shifts_beside_the_defect_if_it_were_alone,_with_no_background_or_free_carriers,_as_a_point_charge_in_the_film's_calculated_static_permittivity_eV": 0.48, "mean_seconds_for_one_hole_on_16_vCPUs,_with_the_last_two_starting_from_r²SCAN's_orbitals": {"the start in PBEsol": 222, "r²SCAN": 216, "LAK": 264, "HSE06": 1984}, "run_times": ["r²SCAN ground state, with core levels and field gradients, in VASP, 2 runs (149 to 150 atoms): 541 to 610 s each on 16 vCPUs (AMD EPYC).", "single points with a core hole in r²SCAN, then LAK, then HSE06, in VASP, 2 runs (149 atoms): 2,654 to 2,723 s each on 16 vCPUs (Intel Xeon).", "LAK ground state, with core levels and field gradients, in VASP (149 atoms): 420 s on 16 vCPUs (Intel Xeon).", "HSE06 ground state, with core levels and field gradients, in VASP (149 atoms): 1,880 s on 16 vCPUs (AMD EPYC)."]}